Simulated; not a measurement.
{"formula": "Ga(NH3)2Cl3", "space_group": "C2/m", "property": "refractive index and optical absorption", "method": {"name": "r²SCAN+rVV10 by independent particles, moved to HSE06's gap, without excitons, local fields, phonons or spin–orbit coupling", "program": "dft", "known_error": "In our tests on 54 crystals with direct gaps over 1.2 eV, it missed the refractive index measured below the gap by 3% on average, while Abbe numbers were about a quarter too high, and absorption near the edge was often only half the measured."}, "notes": ["Local fields would lower the index and the absorption most for light polarised perpendicular to its chains.", "The onsets rest on HSE06's gap, which is too narrow in such halides, and leave out excitons, which lower a real edge and so take back part of that error. In our tests on five, that gap lay from 1.5 eV under the measured edge of absorption to 0.3 above it.", "The remaining notes are on the crystal's structure and ground state.", "The gap in r²SCAN+rVV10 is typically 20 to 30% too narrow, by our tests."], "structure": {"cell": {"a": 10.892, "b": 4.943, "c": 7.371, "beta": 132.12}, "sites": [["Ga", "2a", 0, 0, 0], ["N", "4i", 0.0032, 0, 0.7318], ["H", "4i", 0.1139, 0, 0.4356], ["H", "8j", 0.0637, 0.1676, 0.7441], ["Cl", "2b", 0, 0.5, 0], ["Cl", "4i", 0.2901, 0, 0.2879]], "relaxed_in": "r²SCAN+rVV10", "starting_structure": "a calculated one, made by putting other elements into a structure from the Materials Project or the Crystallography Open Database and relaxing it with the learned potential PET-OMat"}, "values": {"refractive_index_at_long_wavelengths": 1.72, "electronic_permittivity": 2.97, "refractive_index_at_589_nm": 1.75, "refractive_index_at_589_nm_by_polarisation": {"at 8° from c": 1.68, "nearly perpendicular to the bc plane": 1.78, "along b": 1.78}, "birefringence_at_long_wavelengths": 0.089, "birefringence_at_589_nm": 0.097, "abbe_number": 45, "onset_of_direct_absorption_at_1_per_μm_eV": 5.39, "onset_above_band_gap_eV": 0.55, "onset_of_direct_absorption_at_10_per_μm_eV": 6.09, "direct_absorption_at_589_nm_per_μm": 0, "efficiency_of_an_ideal_solar_cell_0.5_μm_thick_by_direct_absorption_percent": 0.0}, "ground_state": {"method": "r²SCAN+rVV10", "program": "dft", "energy_above_hull_meV_per_atom": 19, "magnetic_order": "none"}, "notes_on_the_results": {"notes": ["Every transition is moved up by 0.92 eV, which makes the least direct gap 5.25 eV, as in HSE06. The band gap in HSE06 is 4.85 eV, and without phonons nothing is absorbed between the two.", "The transition across r²SCAN+rVV10's least direct gap, at Γ, is weak: its Kane energy 2|p|²/m is 0.68 eV, as a mean over polarisations. The first transition at that point whose mean Kane energy is 1 eV or more lies 0.14 eV higher.", "Some polarisation reaches 1 per μm at 5.31 eV, and at 5.47 eV all of them do, a spread of 0.16 eV. The first polarisation lies at 3° from c and the last along b, 90° apart.", "Up to 12 eV, the mean ε₂, smoothed by 0.1 eV, has a peak of 4.9 at 9.5 eV."]}, "run_times": {"this_property": ["HSE06 single point with band energies (12 atoms, 45 k-points, bands at 3 k-points): 11 s on 16 vCPUs (Intel Xeon).", "r²SCAN+rVV10 single point with independent-particle optics (12 atoms, 135 k-points, 59 bands, k·p interpolation between the k-points): 32 s on 4 vCPUs (Intel Xeon).", "r²SCAN+rVV10 single point with independent-particle optics (12 atoms, 135 k-points, 1 k-point for the optics, 21 empty bands): 16 s on 4 vCPUs (Intel Xeon).", "Together these used 6.1 vCPU-minutes."]}}